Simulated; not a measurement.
{"formula": "Y7ScO12", "space_group": "C2/c", "property": "dielectric response", "method": {"name": "r²SCAN perturbation theory, at 0 K", "program": "dft", "known_error": "In our tests against measurements, in r²SCAN, electronic permittivities under 5, in transition metals' compounds, were typically 10% off (4 crystals), and static ones under 20 were 4% off (85, mostly measured at room temperature)."}, "notes": ["The indices and the reflectance, at normal incidence, hold well below the gap and above the vibrations, and the polarisability is by Clausius and Mossotti's relation. A single permittivity is a mean over directions, and the single index and the reflectance follow from the mean electronic permittivity. The principal indices are listed lowest first, and the birefringence is their spread.", "Tensors have x along a and y in the plane of a and b, and a Born tensor is that of the atom at its site's listed position, with a row for each direction of the field. An element's sites are numbered in the structure's order.", "The listed frequencies are harmonic, at Γ and transverse, with each degenerate set given once. Stability away from Γ wasn't calculated.", "The remaining notes are on the crystal's structure and ground state.", "The gap in r²SCAN is typically 20 to 30% too narrow, by our tests."], "structure": {"cell": {"a": 14.833, "b": 10.518, "c": 10.51, "beta": 134.84}, "sites": [["Y", "4a", 0, 0, 0], ["Y", "4e", 0, 0.2203, 0.25], ["Y", "4e", 0, 0.7117, 0.25], ["Y", "8f", 0.216, 0.2514, 0.7176], ["Y", "8f", 0.2461, 0.4981, 0.5302], ["Sc", "4b", 0, 0.5, 0], ["O", "8f", 0.0903, 0.3738, 0.4571], ["O", "8f", 0.1003, 0.1314, 0.7436], ["O", "8f", 0.1262, 0.364, 0.0338], ["O", "8f", 0.1314, 0.1403, 0.2296], ["O", "8f", 0.1356, 0.41, 0.7628], ["O", "8f", 0.1408, 0.1008, 0.5104]], "relaxed_in": "r²SCAN", "starting_structure": "an ordered model of a disordered alloy, made by putting other elements into a structure from the Materials Project or the Crystallography Open Database and relaxing it with the learned potential PET-OMat"}, "values": {"static_permittivity": 13.5, "electronic_permittivity": 3.82, "ionic_permittivity": 9.71, "refractive_index": 1.95, "principal_refractive_indices": [1.952, 1.953, 1.955], "birefringence": 0.004, "reflectance_below_the_gap": 0.104, "electronic_polarisability_Å3_per_formula_unit": 33.6, "static_permittivity_tensor": [[13.8, 0, 0], [0, 13.5, 0], [0, 0, 13.3]], "electronic_permittivity_tensor": [[3.82, 0, 0], [0, 3.81, 0], [0, 0, 3.81]], "born_charges_e": [{"site": "Y1", "mean": 3.8, "tensor": [[3.35, -0.64, 0.08], [-0.66, 3.83, -0.02], [0.01, 0.07, 4.24]]}, {"site": "Y2", "mean": 3.65, "tensor": [[3.34, 0, -0.33], [0, 3.55, 0], [-0.22, 0, 4.07]]}, {"site": "Y3", "mean": 3.6, "tensor": [[4.01, 0, -0.25], [0, 3.52, 0], [-0.29, 0, 3.27]]}, {"site": "Y4", "mean": 3.62, "tensor": [[3.51, 0.18, 0.07], [0.23, 3.94, -0.34], [0.05, -0.28, 3.43]]}, {"site": "Y5", "mean": 3.63, "tensor": [[3.74, -0.27, 0.21], [-0.24, 3.4, -0.23], [0.2, -0.3, 3.73]]}, {"site": "Sc", "mean": 3.79, "tensor": [[4.3, -0.02, -0.09], [0.08, 3.77, 0.66], [-0.01, 0.68, 3.29]]}, {"site": "O1", "mean": -2.45, "tensor": [[-2.35, 0.18, 0.03], [0.15, -2.7, -0.22], [0, -0.33, -2.29]]}, {"site": "O2", "mean": -2.44, "tensor": [[-2.37, 0.33, -0.07], [0.24, -2.7, 0.03], [-0.01, 0.01, -2.26]]}, {"site": "O3", "mean": -2.44, "tensor": [[-2.39, 0.2, -0.16], [0.23, -2.3, 0.25], [-0.2, 0.14, -2.62]]}, {"site": "O4", "mean": -2.45, "tensor": [[-2.71, -0.13, -0.22], [-0.21, -2.31, -0.13], [-0.16, -0.1, -2.35]]}, {"site": "O5", "mean": -2.44, "tensor": [[-2.23, 0.05, 0.17], [0.12, -2.3, -0.08], [0.24, -0.07, -2.8]]}, {"site": "O6", "mean": -2.45, "tensor": [[-2.7, 0.16, 0.25], [0.15, -2.37, -0.14], [0.14, -0.07, -2.28]]}], "infrared_active_frequencies_cm-1": [111, 122, 129, 131, 135, 145, 156, 168, 170, 173, 177, 179, 181, 184, 190, 205, 207, 220, 235, 245, 252, 254, 255, 269, 270, 278, 289, 295, 311, 314, 315, 320, 321, 328, 335, 336, 337, 344, 345, 356, 358, 360, 362, 363, 364, 395, 398, 419, 419, 420, 440, 449, 458, 462, 487, 488, 488, 526, 563, 564, 566, 592, 593], "permittivity_that_each_adds": [0.01, 0.01, 0.0, 0.0, 0.0, 0.0, 0.01, 0.05, 0.03, 0.01, 0.03, 0.02, 0.08, 0.04, 0.04, 0.06, 0.03, 0.04, 0.06, 0.0, 0.03, 0.0, 0.39, 0.28, 0.0, 0.41, 1.08, 0.53, 0.09, 0.45, 0.41, 0.46, 0.36, 0.81, 0.2, 0.01, 0.01, 0.73, 1.23, 0.6, 0.04, 0.02, 0.35, 0.05, 0.39, 0.0, 0.01, 0.01, 0.02, 0.02, 0.0, 0.04, 0.04, 0.03, 0.0, 0.01, 0.0, 0.0, 0.03, 0.02, 0.02, 0.0, 0.0], "other_optical_frequencies_cm-1": [126, 127, 127, 135, 137, 138, 161, 177, 177, 179, 191, 192, 231, 234, 237, 247, 247, 247, 311, 316, 316, 320, 329, 330, 333, 337, 341, 343, 350, 361, 371, 376, 376, 378, 385, 392, 398, 402, 431, 431, 434, 439, 466, 468, 470, 524, 528, 533, 565, 573, 574, 596, 601, 601], "highest_polar_longitudinal_frequency_cm-1": 630}, "ground_state": {"method": "r²SCAN", "program": "dft", "energy_above_hull_meV_per_atom": 14, "magnetic_order": "none"}, "notes_on_the_results": {"notes": ["Of the 9.71 that the ions add to the mean permittivity, 1.23 comes from the vibration at 345 cm⁻¹ (kinetic energy 75% O, 13% Y and 12% Sc), 1.08 from that at 289 cm⁻¹ (81% O and 18% Y) and 0.81 from that at 328 cm⁻¹ (67% O and 25% Y). The lowest vibration that adds 0.1 or more is at 255 cm⁻¹ (38% Sc, 37% O and 25% Y), and adds 0.39. The polar vibrations' mean frequency, weighted by what each adds and taken over inverse squares, is 308 cm⁻¹.", "The lowest optical vibration's kinetic energy is 90% Y, and the highest one's 96% O.", "The structure's symmetry forbids piezoelectricity."]}, "run_times": {"this_property": ["r²SCAN DFPT Γ-point phonons, permittivity and Born charges with their ground state (40 atoms, 24 k-points, further k-points of its own for the field's response): 7 s on one H100 GPU."]}}